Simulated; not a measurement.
{"formula": "UMn4Al8", "space_group": "I4/mmm", "property": "magnetic ground state among collinear orders", "method": {"name": "r²SCAN", "program": "dft", "known_error": "On compounds of Ce, Yb and the actinides in our tests, it told rightly whether a magnet has a net moment or is an antiferromagnet in 29 of 41, and gave moments to 30 of 43 that have no magnetic order."}, "notes": ["The moments are spins alone, and a site's is that within a sphere whose radius is about 0.4 of its atom's shortest bond.", "A label such as Al1 counts that element's sites, in the structure's order.", "The values with spin–orbit coupling rest on a further run, with no atom moved and the spins started along c. All the others leave it out.", "Moments that are too large can reverse the polarisation's sign, as they do in iron.", "A partly filled 5f shell has several states in r²SCAN, and a calculation can end in one that is up to 0.1 eV per atom above the lowest, with another gap and another ranking of the magnetic orders. In our tests, r²SCAN's volumes for metals with moments on uranium ran from 4% too small to 7% too large.", "The moments on uranium are the spins alone, without the orbital moment, which opposes the spin and is usually as large or larger. The real moments on uranium, and their order, may be quite different, and in many such metals they vanish.", "The fillings of the 5f orbitals in these states weren't compared, so some of the difference between them may not be a coupling of the spins.", "In our tests r²SCAN made most magnetic metals' net moments too large, a few by over half. A weak moment can be several times too large, and even a large one may not be real.", "DFT can miss strong correlation in the 5f bands of uranium, so the real states at the Fermi level may be quite different."], "caution": "Some of these results are doubtful; see the notes after them.", "structure": {"cell": {"a": 8.833, "c": 5.192}, "sites": [["U", "2a", 0, 0, 0], ["Mn", "8f", 0.25, 0.25, 0.25], ["Al", "8i", 0.3432, 0, 0], ["Al", "8j", 0.2753, 0.5, 0]], "relaxed_in": "r²SCAN", "starting_structure": "a measured one from the Crystallography Open Database"}, "values": {"magnetic_order": "ferrimagnetic", "kind_of_order_is_decided_in_this_method": true, "net_moment_μB_per_formula_unit": 8.04, "magnetisation_T": 0.46, "site_moments_μB": {"U": -2.45, "Mn": 2.86, "Al1": -0.05, "Al2": -0.07}, "spin_polarisation_at_fermi_level_percent": -36, "with_spin_orbit": {"sizes_of_spin_moments_μB": {"U": 2.29, "Mn": 2.85}, "net_spin_moment_μB_per_formula_unit": 8.18}, "without_it_on_the_same_k_points": {"sizes_of_spin_moments_μB": {"U": 2.46, "Mn": 2.87}, "net_spin_moment_μB_per_formula_unit": 8.05}, "list_of_orders": [{"order": "the ground state's order (spins opposed in none of the Mn–Mn pairs at 2.58 Å, all of the Mn–U pairs at 3.39 Å and all at 4.98 Å)", "energy_meV_per_magnetic_atom": -55}, {"order": "spins opposed in all of the Mn–Mn pairs at 2.58 Å, half of the Mn–U pairs at 3.39 Å and half at 4.98 Å", "energy_meV_per_magnetic_atom": -16.4}, {"order": "spins opposed in half of the Mn–Mn pairs at 2.58 Å, half of the Mn–U pairs at 3.39 Å and half at 4.98 Å", "energy_meV_per_magnetic_atom": -3.4}, {"order": "parallel spins", "energy_meV_per_magnetic_atom": 0}]}, "ground_state": {"method": "r²SCAN", "program": "dft", "energy_above_hull_meV_per_atom": 0}, "notes_on_the_results": {"notes": ["By their coarse meshes of k-points, the list's energies can be several meV off.", "The polarisation is averaged over about 0.1 eV, and is negative since it favours the minority spin.", "Spins are parallel out to 2.60 Å, and opposed in all of the Mn–U pairs at 3.38 Å and in none of the Mn–Mn pairs at 4.42 Å.", "This is the lowest state found from 13 collinear starts. The list's distances and energies, per U or Mn atom, are from rougher runs with fewer k-points, on the structure relaxed from parallel spins. With the two compared states relaxed and with the full k-points, this state lies 58 meV per U or Mn atom below parallel spins. The list leaves out further states, from +7.7 up."]}}